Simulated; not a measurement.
{"formula": "SrCa5O6", "space_group": "C2/m", "property": "point defect", "of": {"defect": "interstitial Sr"}, "method": {"name": "HSE06 supercell at one k-point, with the atoms held where r²SCAN left them after a search in PBEsol, and corrected for its size", "program": "VASP 6.6.1, with our DFT code for the band gap and the permittivities, and pydefect 0.10.1 for the correction", "known_error": "This sort of defect wasn't checked systematically, but donors' levels deeper than 0.1 eV were 0.3 eV from measured ones on average, and anion vacancies' 0.5 eV."}, "notes": ["Charges from +2 to −2 were calculated, in a supercell of 60 atoms whose images lie 9.7 Å apart. There, at one mean-value k-point, away from Γ, VASP relaxed eleven defect structures with PBEsol, and then, with r²SCAN, the best at each charge that the defect held. A relaxation stops, often at its first step in the second functional, once it is predicted to gain under 4 meV more in the first or 8 meV in the second, and that gain is counted. One that runs out of steps may have up to 50 meV left. The size correction (after Kumagai and Oba) uses a static permittivity of 15.3 to 15.6 by axis.", "Only its likeliest places were calculated, so a lower one may have been missed. Only the nearest neighbours are listed, so longer bonds may be left out.", "The remaining notes are on the crystal's structure and ground state.", "The gap in r²SCAN is typically 20 to 30% too narrow, by our tests."], "caution": "Some of these results are doubtful; see the notes after them.", "structure": {"cell": {"a": 5.954, "b": 10.314, "c": 5.949, "beta": 109.48}, "sites": [["Sr", "2a", 0, 0, 0], ["Ca", "2d", 0, 0.5, 0.5], ["Ca", "4g", 0, 0.3334, 0], ["Ca", "4h", 0, 0.1683, 0.5], ["O", "4i", 0.2582, 0, 0.7435], ["O", "8j", 0.2433, 0.3281, 0.7462]], "relaxed_in": "r²SCAN", "starting_structure": "a calculated one from the Alexandria database"}, "values": {"host_band_gap_eV": 5.19, "stable_charges": null, "transition_levels": [{"charges": "+2/0", "above_valence_band_eV": null, "below_conduction_band_eV": null}]}, "ground_state": {"method": "r²SCAN", "program": "our DFT code", "energy_above_hull_meV_per_atom": 19, "magnetic_order": "none"}, "notes_on_the_results": {"notes": ["VASP then ran HSE06 on four of the defect's structures and on the perfect cell, with the atoms held. Those are the states that were stable in r²SCAN or might become so, and the hybrid hasn't tested any other charge. The valence-band top is the perfect cell's highest level, moved by r²SCAN's step from its k-point to the true top, and the gap of 5.2 eV is HSE06's by our DFT code.", "The study in r²SCAN has these doubts. A charge more negative than 0 would be unusual for this defect, and isn't counted. Whether a charge more negative than +2 is stable isn't known, since that turns on an energy that this method can't give. The hybrid ran only on its structures, so a level beside a charge of −1 isn't settled here either.", "A carrier is widely spread in the hybrid. In so small a cell its exchange with itself and the size correction then make its level too deep, so that isn't settled.", "A charge of −1 isn't counted, since its last carriers are probably the band's own, which only so small a cell holds near the defect.", "As the Fermi level rises through the gap, the defect's charge seems to go from +2 to 0, then −1. (+2/0) isn't settled: at a charge of +1, the search for a trapped electron found only one that has at most a quarter of its orbital on any one atom, and whose depth this method can't give. Such a carrier can still be a small polaron that one atom shares with its neighbours. By r²SCAN or r²SCAN+rVV10, with the self-interaction taken out, most that we examined had over two thirds of their orbital on seven atoms. The charge of 0 may not be stable at all, since the state at a charge of +1 may lie lower. (0/−1) isn't settled, and came out 5.18 eV above the valence-band top and 0.01 eV below the conduction-band bottom.", "Counting from the valence-band top, the study from r²SCAN's energies, in the same gap, has (+2/−1) unsettled at 5.00 eV. Not all of that study's levels are settled.", "At a charge of +2, it has 4 O at 2.23 Å and 4 Ca at 2.61 to 2.64 Å. At a charge of 0, it has 4 O at 2.25 Å and 4 Ca at 2.57 to 2.61 Å. At a charge of −1, with one unpaired electron and 32% of the atoms' spin on two Sr and three Ca, it has 4 O at 2.28 Å and 4 Ca at 2.54 to 2.57 Å.", "At a charge of 0 and −1 a carrier has a wide orbital, which in so small a cell gains up to 0.15 eV too much by exchange with itself, so it may be bound that much less.", "At a charge of −1 the defect has more electrons than its kind usually holds. The extra electrons may be trapped on the host's atoms beside it, and no run shows whether they would be lower if trapped far away.", "These further numbers aren't settled. By HSE06's own states, at +2, 0, −1 and −2, (+2/0) lies 0.34 eV below the conduction-band bottom. The energy of an electron in a wide orbital depends on the cell. At its one k-point, the perfect crystal's lowest empty level lies 0.30 eV above the conduction-band bottom, and the electron gains up to 0.15 eV by exchange with itself.", "HSE06 often makes so wide a gap too narrow, by a few tenths of an eV or, in the widest, by over 2 eV, so levels may lie further from one edge or both than is given, and one just inside the true gap may be missed."]}, "run_times": {"this_property": ["Our DFT code, r²SCAN single point (12 atoms, 60 k-points): 9 s on 4 vCPUs (AMD EPYC).", "Our DFT code, HSE06 single point with band energies (12 atoms, 36 k-points, bands at 1 k-point): 34 s on 16 vCPUs (AMD EPYC).", "Our DFT code, r²SCAN single point with band energies (12 atoms, 5×5×5 k-mesh, bands at 4 k-points): 13 s on 4 vCPUs (AMD EPYC).", "Our DFT code, r²SCAN DFPT Γ-point phonons, permittivity and Born charges with their ground state (12 atoms, 60 k-points, further k-points of its own for the field's response): 26 s on 16 vCPUs (AMD EPYC).", "pydefect, finite-size charge corrections, 18 runs: 2 to 4 s each on 4 vCPUs, summing to 51 s.", "Its runs, timed or not, include those on the perfect crystal, and the semilocal search for the defect's structures."]}}